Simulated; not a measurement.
{"material": "amorphous B₀.₈Ba₀.₂O₁.₄ on monolayer WSe₂", "family": "amorphous insulators on monolayer channels", "design": {"channel": "WSe2", "host": "B", "guest": "Ba", "share": 0.2, "nitrogen": 0}, "what": "one periodic stack of amorphous B₀.₈Ba₀.₂O₁.₄ and monolayer WSe₂, with two interfaces", "formula": "Ba12W12B48H8O88Se24", "method": "A stack is periodic, with one perfect trigonal prismatic sheet of 12 formula units between the two faces of a film of the insulator. The film was melted and quenched alone by the learned potential PET-MAD, with every mass set to 25 u, and four hydrogens on each face, which extra anions balance (two H₂O in an oxide). Restraints kept it within 21 Å, the anions apart, and each hydrogen on an anion near its face. That potential, with D3's dispersion, laid the sheet on the film and set the stack's height. Then r²SCAN+rVV10 relaxed its atoms for up to about eight steps at Γ, and r²SCAN at one other k-point lined up the sheet and the film's middle by the potentials at their atoms. The insulator's edges are medians over 6 cells of the glass alone, which PET-MAD quenched and r²SCAN relaxed. They are from PBE0 with 1/ε∞ of exact exchange, in one snapshot of PET-MAD's zero-point and 300 K vibrations. The sheet is cut from the 2H crystal, as r²SCAN+rVV10 relaxes that. Its edges are the free sheet's in HSE06, each moved as spin–orbit coupling moves r²SCAN's. The code is our DFT code, but for the crystal, the spin–orbit shifts and the glass's ε∞, which are VASP's.", "check_against_measurements": {"summary": "This method failed its check, against 20 barriers for holes by photoemission on MoS₂ and WS₂ of one or more layers. A change of insulator was 1.31 eV off (root mean square), where 0.5 was allowed and predicting no change gives 1.28. The values were 1.0 eV off, and the worst, one each of TiO₂ and ZnO, 2.5 eV. Three changes of channel on silica were 0.95 eV off, against 0.57. Six conduction edges by internal photoemission were from 0.4 eV too low to 1.4 eV too high. These figures are from before hydrogen was tethered to the anions in the melt. The channel's gap, which the barrier for electrons subtracts, is unchecked, as are the density, the permittivity and the bonds.", "properties": {}}, "caveats": ["The barriers rest on the dipoles of the film's faces, which the potential and the assumed amount of hydrogen set, and the standard errors leave that out. The potential feels no long-range field, and nothing keeps a film unpolarised. So a stack's barriers are for the film's middle, between faces whose own can differ by 2 eV. An insulator that is grown on a sheet may meet it quite differently, and its screening of the sheet's gap isn't included.", "A stack has a gap if r²SCAN gives it over 0.3 eV at its one k-point. The others are averaged in, and the mean is unsound if they are the majority.", "By our own rule, a cell is partly crystallised if its cations' strongest Bragg peak is over half a perfect crystal's. Glassy ones have 0.15 to 0.4 of it, and some lie between.", "The hybrid's gaps of these glasses can miss those of real films by about 2 eV either way. Silica's is 9.9 eV against a measured 8.9 (Afanas'ev and Stesmans, 2000).", "The quick quench leaves defects in some films, such as molecules of water, or silicon with under four anions."], "this_stack": {"electron_barrier_ev": 2.753, "hole_barrier_ev": 3.869, "r2scan_gap_at_one_k_point_ev": 2.281}, "mean_of_all_stacks": {"electron_barrier_ev": 2.662, "hole_barrier_ev": 3.962, "percent_with_a_gap": 100.0}, "partly_crystallised": false, "strongest_bragg_peak_of_the_cations": 0.136, "closest_pair_across_without_hydrogen": {"atoms": "Se–O", "angstrom": 3.01}, "hydrogens_on_no_anion": 0, "oxygens_with_two_or_more_hydrogens": 2, "quench_ps": 15.6, "structure_from_learned_potential": {"lattice_angstrom": [[11.424, 0.0, 0.0], [-5.712, 9.894, 0.0], [0.0, 0.0, 26.999]], "sites_fractional": [["W", 0.1705, 0.6741, 0.0528], ["Se", 0.8358, 0.3402, 0.9904], ["Se", 0.838, 0.3416, 0.1135], ["W", 0.3353, 0.0064, 0.0529], ["Se", 0.0036, 0.674, 0.9913], ["Se", 0.0021, 0.6739, 0.1137], ["W", 0.1697, 0.1742, 0.0522], ["Se", 0.8356, 0.8398, 0.9901], ["Se", 0.8346, 0.8394, 0.1128], ["W", 0.3368, 0.5076, 0.0528], ["Se", 0.003, 0.1738, 0.9901], ["Se", 0.0018, 0.1736, 0.113], ["W", 0.5025, 0.8402, 0.0527], ["Se", 0.1713, 0.5084, 0.9909], ["Se", 0.1688, 0.5064, 0.1141], ["W", 0.5032, 0.3427, 0.053], ["Se", 0.1702, 0.0071, 0.9907], ["Se", 0.1677, 0.0068, 0.1139], ["W", 0.6682, 0.6728, 0.0518], ["Se", 0.337, 0.3411, 0.991], ["Se", 0.3352, 0.3402, 0.1146], ["W", 0.8352, 0.0066, 0.0517], ["Se", 0.5019, 0.674, 0.9906], ["Se", 0.5035, 0.674, 0.1144], ["W", 0.6713, 0.1746, 0.0526], ["Se", 0.3366, 0.841, 0.9914], ["Se", 0.3359, 0.8405, 0.1146], ["W", 0.8356, 0.5066, 0.0522], ["Se", 0.5035, 0.1751, 0.9924], ["Se", 0.5037, 0.1745, 0.1138], ["W", 0.0023, 0.8406, 0.0521], ["Se", 0.6689, 0.5062, 0.9905], ["Se", 0.6705, 0.5086, 0.1142], ["W", 0.0031, 0.3411, 0.0517], ["Se", 0.6681, 0.0069, 0.9906], ["Se", 0.6703, 0.0073, 0.1138], ["B", 0.8607, 0.9916, 0.2212], ["O", 0.5307, 0.6377, 0.2615], ["O", 0.2037, 0.6505, 0.575], ["O", 0.4158, 0.6305, 0.6467], ["B", 0.0316, 0.6105, 0.2737], ["O", 0.1827, 0.4344, 0.8015], ["O", 0.1379, 0.7016, 0.2418], ["O", 0.5775, 0.4682, 0.3647], ["O", 0.2306, 0.977, 0.8433], ["O", 0.6746, 0.1349, 0.4556], ["B", 0.4232, 0.796, 0.7496], ["B", 0.3631, 0.5213, 0.6075], ["B", 0.0425, 0.9363, 0.7273], ["O", 0.5902, 0.2684, 0.3732], ["O", 0.386, 0.4093, 0.6272], ["B", 0.7489, 0.3361, 0.8052], ["O", 0.3582, 0.8638, 0.7535], ["O", 0.0282, 0.9223, 0.3252], ["O", 0.6579, 0.4373, 0.6679], ["B", 0.443, 0.4136, 0.3589], ["O", 0.2642, 0.1445, 0.4083], ["O", 0.0006, 0.7956, 0.5097], ["O", 0.6805, 0.9519, 0.5471], ["B", 0.1547, 0.5545, 0.336], ["O", 0.2759, 0.8738, 0.4], ["B", 0.3007, 0.1617, 0.3596], ["O", 0.2149, 0.4587, 0.6049], ["B", 0.1603, 0.303, 0.7934], ["O", 0.5221, 0.5565, 0.4862], ["Ba", 0.244, 0.8022, 0.5011], ["B", 0.4839, 0.7611, 0.4482], ["O", 0.8576, 0.2588, 0.5107], ["O", 0.4989, 0.0264, 0.3692], ["O", 0.3779, 0.893, 0.2494], ["O", 0.3768, 0.4812, 0.3712], ["O", 0.0668, 0.2653, 0.5206], ["O", 0.5066, 0.2075, 0.5978], ["O", 0.9592, 0.9543, 0.6937], ["B", 0.3937, 0.3829, 0.8203], ["B", 0.642, 0.3946, 0.3538], ["B", 0.2383, 0.4096, 0.378], ["O", 0.7293, 0.8698, 0.8213], ["O", 0.5799, 0.2058, 0.6786], ["Ba", 0.4525, 0.1825, 0.2412], ["B", 0.2284, 0.2268, 0.4327], ["O", 0.4099, 0.5139, 0.8278], ["Ba", 0.2737, 0.8073, 0.6496], ["O", 0.4993, 0.3662, 0.8201], ["O", 0.2324, 0.2354, 0.4828], ["O", 0.8394, 0.5539, 0.5328], ["B", 0.5722, 0.1517, 0.3479], ["B", 0.1965, 0.3279, 0.5024], ["O", 0.1643, 0.0125, 0.2512], ["B", 0.918, 0.6736, 0.5208], ["B", 0.6096, 0.8564, 0.8132], ["O", 0.4643, 0.8495, 0.4223], ["O", 0.5816, 0.7359, 0.4292], ["O", 0.7128, 0.2249, 0.2154], ["O", 0.8278, 0.4584, 0.8171], ["O", 0.0506, 0.2084, 0.7715], ["O", 0.4146, 0.6949, 0.4901], ["Ba", 0.9273, 0.9876, 0.5358], ["O", 0.3688, 0.2859, 0.3377], ["O", 0.6117, 0.1565, 0.3014], ["O", 0.7575, 0.9968, 0.2338], ["O", 0.0272, 0.5244, 0.8827], ["B", 0.3196, 0.9583, 0.8682], ["O", 0.7527, 0.4528, 0.3235], ["B", 0.0111, 0.0415, 0.6526], ["B", 0.8384, 0.779, 0.4223], ["O", 0.9634, 0.9876, 0.2071], ["O", 0.9242, 0.7472, 0.8644], ["B", 0.6143, 0.9463, 0.585], ["Ba", 0.0303, 0.311, 0.6874], ["B", 0.2431, 0.1064, 0.6767], ["O", 0.5218, 0.8505, 0.8511], ["O", 0.3466, 0.072, 0.6601], ["O", 0.0236, 0.4282, 0.5603], ["B", 0.5571, 0.1182, 0.4755], ["O", 0.8595, 0.0957, 0.4567], ["Ba", 0.5988, 0.4623, 0.5637], ["O", 0.0308, 0.7658, 0.6296], ["B", 0.4712, 0.1143, 0.5578], ["O", 0.7885, 0.0011, 0.3739], ["B", 0.4113, 0.5729, 0.511], ["B", 0.4251, 0.9497, 0.4114], ["Ba", 0.6954, 0.84, 0.6769], ["B", 0.3458, 0.3669, 0.6743], ["O", 0.4372, 0.0307, 0.4545], ["O", 0.2746, 0.461, 0.5], ["O", 0.7169, 0.6124, 0.2761], ["B", 0.37, 0.5851, 0.693], ["O", 0.5562, 0.8372, 0.7645], ["O", 0.7372, 0.6658, 0.4456], ["B", 0.4734, 0.161, 0.6452], ["O", 0.8072, 0.7438, 0.6064], ["Ba", 0.707, 0.6245, 0.8111], ["B", 0.1537, 0.5189, 0.579], ["O", 0.3598, 0.6681, 0.7266], ["O", 0.926, 0.071, 0.6293], ["O", 0.5555, 0.1844, 0.5181], ["Ba", 0.6019, 0.9012, 0.3146], ["O", 0.914, 0.6055, 0.266], ["Ba", 0.0008, 0.9961, 0.8395], ["B", 0.7236, 0.5533, 0.6989], ["B", 0.8318, 0.0009, 0.4179], ["O", 0.1556, 0.4457, 0.3553], ["B", 0.2091, 0.7781, 0.3663], ["O", 0.6644, 0.6202, 0.7136], ["Ba", 0.0922, 0.7035, 0.7993], ["B", 0.7967, 0.163, 0.4739], ["B", 0.3021, 0.5337, 0.8204], ["O", 0.3076, 0.652, 0.8326], ["B", 0.9094, 0.5034, 0.7044], ["O", 0.4396, 0.5765, 0.5633], ["B", 0.9188, 0.752, 0.6185], ["O", 0.2684, 0.0564, 0.3278], ["O", 0.1783, 0.2958, 0.4061], ["B", 0.3852, 0.7803, 0.8521], ["O", 0.815, 0.3668, 0.6891], ["O", 0.6696, 0.2175, 0.7922], ["B", 0.7903, 0.5547, 0.2893], ["O", 0.5172, 0.425, 0.2415], ["O", 0.2459, 0.6836, 0.3517], ["O", 0.9903, 0.8551, 0.766], ["O", 0.9135, 0.7546, 0.3887], ["O", 0.8509, 0.582, 0.7157], ["B", 0.1499, 0.9948, 0.3004], ["O", 0.2612, 0.2774, 0.8117], ["Ba", 0.4138, 0.1277, 0.772], ["B", 0.5839, 0.5494, 0.2585], ["O", 0.1451, 0.0949, 0.6403], ["O", 0.3201, 0.4508, 0.7057], ["O", 0.1799, 0.0137, 0.7187], ["O", 0.0927, 0.7618, 0.3447], ["O", 0.437, 0.0602, 0.8895], ["B", 0.9841, 0.3203, 0.5307], ["O", 0.3804, 0.9858, 0.5615], ["B", 0.611, 0.6497, 0.4538], ["O", 0.0378, 0.5424, 0.7099], ["O", 0.3194, 0.2481, 0.6951], ["B", 0.686, 0.3352, 0.6775], ["O", 0.5585, 0.9373, 0.6264], ["O", 0.0547, 0.5268, 0.3024], ["O", 0.306, 0.8288, 0.8706], ["B", 0.2603, 0.7995, 0.2464], ["B", 0.0117, 0.8182, 0.3547], ["O", 0.8687, 0.9058, 0.4364], ["H", 0.7071, 0.2216, 0.2521], ["H", 0.7305, 0.1516, 0.2091], ["H", 0.0775, 0.9921, 0.2326], ["H", 0.4426, 0.5917, 0.2465], ["H", 0.0206, 0.5674, 0.9124], ["H", 0.4398, 0.1458, 0.8895], ["H", 0.9375, 0.4826, 0.8675], ["H", 0.9282, 0.722, 0.898]]}, "structure_after_r2scan": {"lattice_angstrom": [[11.424, 0.0, 0.0], [-5.712, 9.894, 0.0], [0.0, 0.0, 26.999]], "sites_fractional": [["W", 0.1539, 0.7072, 0.0499], ["Se", 0.82, 0.3741, 0.9869], ["Se", 0.8197, 0.3742, 0.111], ["W", 0.3189, 0.0408, 0.049], ["Se", 0.9876, 0.7072, 0.9887], ["Se", 0.9855, 0.7075, 0.1112], ["W", 0.1532, 0.2078, 0.049], ["Se", 0.8201, 0.8743, 0.9863], ["Se", 0.8172, 0.8725, 0.1097], ["W", 0.3199, 0.5408, 0.0493], ["Se", 0.9867, 0.2084, 0.9869], ["Se", 0.9853, 0.2065, 0.1107], ["W", 0.4865, 0.8746, 0.0486], ["Se", 0.1544, 0.5412, 0.9877], ["Se", 0.1532, 0.54, 0.1116], ["W", 0.4865, 0.3757, 0.049], ["Se", 0.1528, 0.0412, 0.9869], ["Se", 0.1527, 0.0412, 0.1109], ["W", 0.6525, 0.707, 0.0479], ["Se", 0.3198, 0.3747, 0.9871], ["Se", 0.3196, 0.3741, 0.1111], ["W", 0.819, 0.0403, 0.0483], ["Se", 0.4849, 0.7072, 0.9866], ["Se", 0.4874, 0.7083, 0.1106], ["W", 0.6543, 0.2075, 0.0487], ["Se", 0.3183, 0.8739, 0.9877], ["Se", 0.3208, 0.8752, 0.1112], ["W", 0.8188, 0.5397, 0.0491], ["Se", 0.4864, 0.2085, 0.9876], ["Se", 0.4875, 0.2085, 0.11], ["W", 0.9861, 0.8749, 0.0491], ["Se", 0.6532, 0.5401, 0.9865], ["Se", 0.6529, 0.5421, 0.1108], ["W", 0.9865, 0.3746, 0.0491], ["Se", 0.6526, 0.0407, 0.9863], ["Se", 0.6533, 0.0404, 0.1103], ["B", 0.8539, 0.9714, 0.2222], ["O", 0.4935, 0.5905, 0.259], ["O", 0.1909, 0.6289, 0.5794], ["O", 0.4055, 0.6171, 0.6522], ["B", 0.0117, 0.5934, 0.279], ["O", 0.2168, 0.4355, 0.8067], ["O", 0.117, 0.6775, 0.2454], ["O", 0.5588, 0.4423, 0.3628], ["O", 0.2671, 0.976, 0.8434], ["O", 0.6558, 0.1254, 0.4607], ["B", 0.4624, 0.8054, 0.7507], ["B", 0.3572, 0.5067, 0.6134], ["B", 0.0741, 0.9284, 0.7288], ["O", 0.5533, 0.2325, 0.3683], ["O", 0.3903, 0.4018, 0.6328], ["B", 0.7943, 0.3514, 0.7931], ["O", 0.3803, 0.8552, 0.752], ["O", 0.0153, 0.9178, 0.3212], ["O", 0.6847, 0.4372, 0.6698], ["B", 0.4251, 0.3983, 0.3614], ["O", 0.2272, 0.1203, 0.4067], ["O", 0.9772, 0.7804, 0.4949], ["O", 0.6757, 0.9265, 0.5491], ["B", 0.14, 0.5498, 0.3437], ["O", 0.254, 0.8738, 0.4043], ["B", 0.2748, 0.1473, 0.3593], ["O", 0.2088, 0.4399, 0.61], ["B", 0.1952, 0.3055, 0.7956], ["O", 0.5137, 0.5552, 0.4899], ["Ba", 0.2272, 0.8037, 0.512], ["B", 0.4529, 0.7509, 0.4597], ["O", 0.8379, 0.2413, 0.5183], ["O", 0.4817, 0.9936, 0.3739], ["O", 0.3621, 0.8576, 0.2498], ["O", 0.3699, 0.4734, 0.3778], ["O", 0.0484, 0.2492, 0.5238], ["O", 0.5246, 0.2103, 0.602], ["O", 0.9932, 0.9392, 0.6921], ["B", 0.4261, 0.3779, 0.8239], ["B", 0.6108, 0.3595, 0.349], ["B", 0.2307, 0.4053, 0.3837], ["O", 0.7712, 0.8786, 0.815], ["O", 0.6231, 0.2089, 0.678], ["Ba", 0.4397, 0.1454, 0.2372], ["B", 0.2014, 0.2056, 0.4343], ["O", 0.4445, 0.51, 0.8321], ["Ba", 0.2894, 0.7986, 0.651], ["O", 0.5305, 0.3587, 0.8242], ["O", 0.2004, 0.2031, 0.4847], ["O", 0.8196, 0.5358, 0.5154], ["B", 0.5448, 0.1138, 0.3479], ["B", 0.1788, 0.3049, 0.5063], ["O", 0.156, 0.9818, 0.248], ["B", 0.8947, 0.6565, 0.5037], ["B", 0.6524, 0.8704, 0.8103], ["O", 0.4176, 0.8397, 0.4439], ["O", 0.5529, 0.7379, 0.4358], ["O", 0.7041, 0.1927, 0.216], ["O", 0.8655, 0.4775, 0.8013], ["O", 0.0858, 0.2131, 0.7726], ["O", 0.3867, 0.6722, 0.4997], ["Ba", 0.9233, 0.9751, 0.5327], ["O", 0.339, 0.2743, 0.3403], ["O", 0.5853, 0.1117, 0.302], ["O", 0.7465, 0.9687, 0.2351], ["O", 0.0221, 0.5552, 0.8875], ["B", 0.3645, 0.9662, 0.8664], ["O", 0.7189, 0.4129, 0.3172], ["B", 0.0476, 0.034, 0.653], ["B", 0.8155, 0.776, 0.4183], ["O", 0.9603, 0.9765, 0.207], ["O", 0.9489, 0.742, 0.8684], ["B", 0.6138, 0.9223, 0.5881], ["Ba", 0.0459, 0.3, 0.6885], ["B", 0.2786, 0.1085, 0.6827], ["O", 0.563, 0.8469, 0.8498], ["O", 0.3847, 0.0728, 0.6683], ["O", 0.0078, 0.4043, 0.5701], ["B", 0.5403, 0.1218, 0.477], ["O", 0.8414, 0.0889, 0.4591], ["Ba", 0.6028, 0.46, 0.5667], ["O", 0.0687, 0.7996, 0.6061], ["B", 0.4818, 0.1188, 0.5614], ["O", 0.7639, 0.9951, 0.3758], ["B", 0.3985, 0.5572, 0.5172], ["B", 0.4011, 0.9426, 0.4177], ["Ba", 0.7313, 0.8458, 0.6811], ["B", 0.3671, 0.3633, 0.681], ["O", 0.421, 0.0447, 0.4541], ["O", 0.2678, 0.4348, 0.5064], ["O", 0.6889, 0.5794, 0.2717], ["B", 0.3914, 0.5801, 0.7005], ["O", 0.6007, 0.8755, 0.763], ["O", 0.7095, 0.6629, 0.4392], ["B", 0.5069, 0.162, 0.6492], ["O", 0.8204, 0.7254, 0.6048], ["Ba", 0.7348, 0.6266, 0.8123], ["B", 0.1432, 0.4986, 0.5853], ["O", 0.4184, 0.6704, 0.7374], ["O", 0.9595, 0.0583, 0.6286], ["O", 0.5423, 0.1934, 0.5188], ["Ba", 0.5858, 0.875, 0.3137], ["O", 0.8943, 0.5874, 0.2694], ["Ba", 0.0424, 0.0024, 0.8378], ["B", 0.7646, 0.5646, 0.6937], ["B", 0.8114, 0.9963, 0.4191], ["O", 0.1519, 0.4455, 0.3607], ["B", 0.1887, 0.7752, 0.3715], ["O", 0.7065, 0.6269, 0.7143], ["Ba", 0.1315, 0.7076, 0.8012], ["B", 0.7775, 0.152, 0.4792], ["B", 0.3377, 0.5322, 0.8259], ["O", 0.3418, 0.6483, 0.8411], ["B", 0.9546, 0.5219, 0.6941], ["O", 0.4321, 0.5613, 0.5689], ["B", 0.9441, 0.757, 0.6075], ["O", 0.2557, 0.0488, 0.3254], ["O", 0.1662, 0.2913, 0.4114], ["B", 0.4269, 0.7815, 0.8547], ["O", 0.8564, 0.3811, 0.6849], ["O", 0.7233, 0.2284, 0.7837], ["B", 0.7631, 0.5244, 0.2871], ["O", 0.4928, 0.3831, 0.2399], ["O", 0.2265, 0.6793, 0.3601], ["O", 0.0195, 0.8461, 0.7672], ["O", 0.8849, 0.751, 0.3826], ["O", 0.9024, 0.6084, 0.6963], ["B", 0.1393, 0.9808, 0.2975], ["O", 0.2927, 0.2753, 0.8143], ["Ba", 0.4586, 0.1284, 0.7719], ["B", 0.5543, 0.509, 0.2556], ["O", 0.1847, 0.1004, 0.6453], ["O", 0.3454, 0.4464, 0.714], ["O", 0.2119, 0.0152, 0.7242], ["O", 0.0753, 0.7585, 0.3474], ["O", 0.4873, 0.0758, 0.8811], ["B", 0.9662, 0.3018, 0.5376], ["O", 0.4046, 0.987, 0.5659], ["B", 0.5893, 0.6494, 0.4554], ["O", 0.0822, 0.5575, 0.7019], ["O", 0.3563, 0.2494, 0.7012], ["B", 0.7233, 0.3419, 0.6766], ["O", 0.5683, 0.917, 0.6314], ["O", 0.036, 0.5182, 0.3115], ["O", 0.3545, 0.8389, 0.8716], ["B", 0.2416, 0.7701, 0.2481], ["B", 0.9925, 0.8145, 0.3523], ["O", 0.8526, 0.9026, 0.4354], ["H", 0.7036, 0.1981, 0.2523], ["H", 0.7205, 0.1173, 0.2121], ["H", 0.0712, 0.9676, 0.229], ["H", 0.4062, 0.54, 0.2437], ["H", 0.986, 0.6175, 0.8898], ["H", 0.4868, 0.1603, 0.8805], ["H", 0.9515, 0.4801, 0.8692], ["H", 0.9429, 0.7582, 0.9031]]}, "definitions": "The barrier for holes is the channel's valence edge less the insulator's, and that for electrons is the insulator's conduction edge less the channel's. By our own rule, the glass's valence edge passes over one filled level for every 20 anions, which in oxides usually puts it 0.2 to 0.7 eV under the highest, and with nitrogen can put it further. Its conduction edge passes over up to as many empty levels that are spread over fewer than ten atoms.", "run_times": ["r²SCAN and HSE06 on the channel in our DFT code, 2 runs (3 to 12 atoms): 24 to 45 s each on 16 vCPUs (AMD EPYC, Intel Xeon).", "melt, quench and vibrations of the glass with PET-MAD, 6 runs (120 atoms): 1,248 to 2,331 s each on 4 vCPUs (AMD EPYC, Intel Xeon).", "r²SCAN relaxation of the glass in our DFT code, 6 runs (120 atoms): 449 to 1,392 s each on 16 vCPUs (AMD EPYC, Intel Xeon).", "levels of the glass in our DFT code, once with HSE06 and twice with dielectric-dependent PBE0, 6 runs (120 atoms): 232 to 1,377 s each on 16 vCPUs (AMD EPYC, Intel Xeon).", "melt and quench of the film with PET-MAD, 16 runs (156 atoms): 1,257 to 3,129 s each on 4 vCPUs (AMD EPYC, Intel Xeon).", "relaxation of the sheet on the film with PET-MAD and D3, 16 runs (192 atoms): 306 to 1,503 s each on 4 vCPUs (AMD EPYC, Intel Xeon).", "r²SCAN+rVV10 relaxation of the stack in our DFT code, 16 runs (192 atoms): 70 to 248 s each on 16 vCPUs (AMD EPYC, Intel Xeon)."]}